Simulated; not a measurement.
{"formula": "Na2ZnPH", "space_group": "P2_1/m", "property": "relaxed structure and formation energy", "method": {"name": "r²SCAN", "program": "dft", "known_error": "On compounds other than oxides and halides in our tests, it missed measured formation enthalpies by 0.06 eV per atom and volumes by 1.6% on average. Its competing phases and elements may have used any of our builds. Put on one zero, their energies agreed within 0.13 meV per atom in nine of ten, but about one magnetic run in fifty ended in another state."}, "notes": ["A learned potential took the relaxation's first steps, and DFT finished it. No distortion of lower symmetry was looked for, except any that an order of spins or orbitals brings, so the crystal may be unstable against one.", "The hull is built from a list of measured and predicted phases of these elements, in the same method. Most of those were relaxed by a learned potential and then loosely by DFT, which in a few left the potential's cell as it was.", "The formation energy leaves out zero-point energy, which matters with so much hydrogen.", "A label such as Na1 counts that element's sites, in the structure's order.", "The formation energy is relative to bcc Na, hcp Zn, black P (measured enthalpies usually start from red P or else from white P, which lies higher) and H₂ molecules.", "Our list of phases has no other structure of this formula, so none was compared.", "The gap in r²SCAN is typically 20 to 30% too narrow, by our tests."], "structure": {"cell": {"a": 6.254, "b": 4.001, "c": 7.098, "beta": 107.52}, "sites": [["Na", "2e", 0.1117, 0.25, 0.3771], ["Na", "2e", 0.2639, 0.25, 0.9544], ["Zn", "2e", 0.5717, 0.25, 0.668], ["P", "2e", 0.6369, 0.25, 0.3227], ["H", "2e", 0.8398, 0.25, 0.8301]], "relaxed_in": "r²SCAN", "before_relaxation": {"source": "a calculated one from the Alexandria database", "space_group": "P2_1/m", "cell": {"a": 6.307, "b": 4.029, "c": 7.152, "beta": 107.68}, "sites": [["Na", "2e", 0.1092, 0.25, 0.3763], ["Na", "2e", 0.2644, 0.25, 0.9547], ["Zn", "2e", 0.5721, 0.25, 0.6683], ["P", "2e", 0.6378, 0.25, 0.3226], ["H", "2e", 0.8416, 0.25, 0.8315]]}}, "values": {"formation_energy_eV_per_atom": -0.431, "energy_above_hull_meV_per_atom": 17, "cohesive_energy_eV_per_atom": 2.3, "band_gap_eV": 1.87, "gap_is_direct": false, "least_direct_gap_eV": 2.06, "density_g_per_cm3": 2.81, "volume_Å3_per_atom": 16.94, "magnetic_order": "none", "dimensions_of_bonding": 3, "is_polar": false, "nearest_neighbours_Å": {"Zn–H": 1.72, "Zn–P": 2.4, "Na–H": 2.53}, "neighbours": {"Na1": "2 H at 2.55 Å (103° apart), 3 P (1 at 2.88 and 2 at 3.00 Å) and 3 Zn (2 at 2.90 and 1 at 2.99 Å) [1 more P at 3.42 Å]", "Na2": "3 H (1 at 2.53 and 2 at 2.71 Å) and 3 P (1 at 2.93 and 2 at 3.00 Å)", "Zn": "1 H at 1.72 Å and 3 P (2 at 2.40 and 1 at 2.60 Å) [ZnHP₃ tetrahedron, angles 103 to 114°]", "P": "3 Zn (2 at 2.40 and 1 at 2.60 Å) and 6 Na (1 at 2.88, 1 at 2.93 and 4 at 3.00 Å)", "H": "1 Zn at 1.72 Å and 5 Na (1 at 2.53, 2 at 2.55 and 2 at 2.71 Å)"}, "shortest_distances_of_other_pairs_Å": {"Zn–Zn": 3.03, "Na–Na": 3.24}, "lowest_mixture_of_other_formulas": [{"formula": "NaZnP", "space_group": "P6_3/mmc", "share_of_atoms": 0.6, "formation_energy_eV_per_atom": -0.553, "structure_is_by_analogy": true}, {"formula": "NaH", "space_group": "Fm-3m", "share_of_atoms": 0.4, "formation_energy_eV_per_atom": -0.288, "structure_is_from": "the Materials Project"}], "energy_above_that_mixture_meV_per_atom": 17}, "notes_on_the_results": {"notes": ["Through its 3 P and 2 H, Na1 shares edges with 8 Na and 3 Zn, and corners with 7 Na (Na–P/H–Na 129 to 173°) and 5 Zn. Through its 3 P and 3 H, Na2 shares edges with 10 Na and 3 Zn, and corners with 7 Na (Na–P/H–Na 129 to 173°) and 6 Zn. Through its 3 P and 1 H, Zn shares edges with 6 Na and 2 Zn, and corners with 11 Na and 2 Zn (Zn–P–Zn 113°).", "No moments survive from a start with parallel spins.", "The band gap is indirect, from Γ to a point near k = (0, 0.45, 0). The least direct gap lies at a point near k = (0.46, 0, 0.07). Here k is in the reciprocal axes of the conventional cell."]}, "run_times": {"relaxation_and_ground_state": ["The learned potential PET-MAD, first guess at the structure, which DFT may not use (10 atoms): 10 s on 4 vCPUs (Intel Xeon).", "r²SCAN single point, 2 runs (10 atoms): 10 s (54 k-points, spin-polarised) and 23 s (240 k-points) on 4 vCPUs (Intel Xeon).", "r²SCAN relaxation (10 atoms, 54 k-points, 6 steps): 14 s on 4 vCPUs (Intel Xeon).", "r²SCAN single point with band energies, 3 runs (10 atoms, 54 k-points): from 7 s (bands at 19 k-points) to 13 s (bands at 115 k-points) on 4 vCPUs (Intel Xeon), summing to 32 s.", "Together these used 5.9 vCPU-minutes."]}}